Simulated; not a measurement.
{"formula": "C16H16BLiO20", "space_group": "I-4", "property": "relaxed structure and formation energy", "method": {"name": "r²SCAN+rVV10", "program": "dft", "known_error": "On molecular and organic crystals with hydrogen in our tests, none with a Hubbard U, it put 14 formation energies 0.1 eV per atom below their measured enthalpies, and made volumes 5% too small, on average. Its competing phases and elements may have used any of our builds. Put on one zero, their energies agreed within 0.13 meV per atom in nine of ten, but about one magnetic run in fifty ended in another state."}, "notes": ["A learned potential took the relaxation's first steps, and DFT finished it. No distortion of lower symmetry was looked for, except any that an order of spins or orbitals brings, so the crystal may be unstable against one.", "The hull is built from a list of measured and predicted phases of these elements, in the same method. Most of those were relaxed by a learned potential and then loosely by DFT, which in a few left the potential's cell as it was.", "The formation energy leaves out zero-point energy, which matters with so much hydrogen.", "The cohesive energy is relative to free atoms, and not to free molecules.", "An organic compound can lie far above the hull and still keep, since its bonds change only over high barriers.", "The groups are judged by their atoms' distances, and leave out bonds to metals.", "A label such as H1 counts that element's sites, in the structure's order.", "Our list of phases has no other structure of this formula, so none was compared.", "In a crystal of molecules, the gap in r²SCAN+rVV10 was typically 35 to 45% narrower than by G₀W₀ in our tests."], "values": {"formation_energy_eV_per_atom": -0.872, "energy_above_hull_meV_per_atom": 187, "cohesive_energy_eV_per_atom": 5.05, "band_gap_eV": 4.07, "gap_is_direct": true, "least_direct_gap_eV": 4.07, "density_g_per_cm3": 1.7, "volume_Å3_per_atom": 9.86, "magnetic_order": "none", "covalent_groups_of_non_metals_per_formula_unit": {"C3H4O3": 4, "C4BO8": 1}, "dimensions_of_bonding": 0, "is_polar": false, "nearest_neighbours_Å": {"H–C": 1.09, "C–O": 1.2, "B–O": 1.47, "Li–O": 1.92}, "neighbours": {"Li": "4 O at 1.92 Å [LiO₄ tetrahedron, angles 107 to 114°]", "H1, H2, H3 and H4": "1 C at 1.09 Å", "B": "4 O at 1.47 Å", "C1": "2 O at 1.20 and 1.33 Å (127° apart) and 1 C at 1.53 Å", "C2 and C4": "2 H at 1.09 Å (111° apart), 1 O at 1.45 Å and 1 C at 1.53 Å (O–C–C 103 to 104°)", "C3": "3 O (1 at 1.21, 1 at 1.32 and 1 at 1.33 Å)", "O1": "1 C at 1.33 Å and 1 B at 1.47 Å (C–O–B 109°)", "O2": "1 C at 1.21 Å and 1 Li at 1.92 Å", "O3": "1 C at 1.20 Å", "O4 and O5": "2 C at 1.32 to 1.45 Å (109 to 110° apart)"}, "lowest_mixture_of_other_formulas": [{"formula": "H2O", "space_group": "R-3", "share_of_atoms": 0.333, "formation_energy_eV_per_atom": -1.067, "structure_is_from": "the Materials Project"}, {"formula": "CO2", "space_group": "Pa-3", "share_of_atoms": 0.222, "formation_energy_eV_per_atom": -1.384, "structure_is_from": "the Materials Project"}, {"formula": "C", "share_of_atoms": 0.204}, {"formula": "H3BO3", "space_group": "P3_2", "share_of_atoms": 0.13, "formation_energy_eV_per_atom": -1.633, "structure_is_from": "the Materials Project"}, {"formula": "LiHCO3", "space_group": "P-1", "share_of_atoms": 0.111, "formation_energy_eV_per_atom": -1.654, "structure_is_by_analogy": true}], "energy_above_that_mixture_meV_per_atom": 187}, "structure": {"cell": {"a": 10.052, "c": 10.541}, "sites": [["Li", "2a", 0, 0, 0], ["H", "8g", 0.0468, 0.1779, 0.2974], ["H", "8g", 0.0798, 0.8376, 0.6126], ["H", "8g", 0.0755, 0.6945, 0.7929], ["H", "8g", 0.19, 0.8002, 0.8757], ["B", "2c", 0, 0.5, 0.25], ["C", "8g", 0.0552, 0.5526, 0.4541], ["C", "8g", 0.1498, 0.166, 0.326], ["C", "8g", 0.168, 0.8003, 0.1484], ["C", "8g", 0.1662, 0.753, 0.7858], ["O", "8g", 0.0839, 0.5808, 0.3343], ["O", "8g", 0.0767, 0.8602, 0.0996], ["O", "8g", 0.1059, 0.6003, 0.5466], ["O", "8g", 0.1623, 0.226, 0.7447], ["O", "8g", 0.1875, 0.2828, 0.3982]], "relaxed_in": "r²SCAN+rVV10", "before_relaxation": {"source": "a measured one from the Crystallography Open Database", "space_group": "I-4", "cell": {"a": 10.234, "c": 10.824}, "sites": [["Li", "2a", 0, 0, 0], ["H", "8g", 0.077, 0.183, 0.281], ["H", "8g", 0.0943, 0.831, 0.6376], ["H", "8g", 0.099, 0.68, 0.793], ["H", "8g", 0.199, 0.768, 0.866], ["B", "2c", 0, 0.5, 0.25], ["C", "8g", 0.0516, 0.5545, 0.4495], ["C", "8g", 0.1634, 0.1707, 0.313], ["C", "8g", 0.1663, 0.807, 0.1457], ["C", "8g", 0.1755, 0.7333, 0.788], ["O", "8g", 0.0782, 0.5835, 0.3322], ["O", "8g", 0.0777, 0.8592, 0.0918], ["O", "8g", 0.0989, 0.6033, 0.5388], ["O", "8g", 0.1464, 0.2205, 0.7526], ["O", "8g", 0.1938, 0.2831, 0.3896]]}}, "measured": ["Measured at 110 K: a = 10.234 Å and c = 10.824 Å (Zavalij et al., Acta Crystallographica B, 2004; COD 2102675). The relaxed volume is 6.0% smaller. In the measured cell, the relaxed fractional coordinates put every atom but H within 0.23 Å of its measured place, and every H within 0.36 Å. A measured place of H is often rough, above all where it was found with X-rays, which hardly see H and put it too near the atom that it is bonded to."], "notes_on_the_results": {"notes": ["Its volume ends 6% smaller than in the measured structure from which it began. The calculation leaves out thermal and zero-point expansion.", "The strongest bonds, judged by their lengths, form separate LiH₁₆C₁₂O₁₂ and BC₄O₈ groups, and the shortest contact between those is H–O at 2.46 Å. That joins two of one kind of part, and not parts of different kinds. Between atoms other than H it is C–O at 2.70 Å.", "The formation energy is relative to bcc Li, H₂ molecules, α-rhombohedral B, graphite and O₂ molecules.", "No moments survive from a start with parallel spins.", "The band gap is direct, at the zone-boundary point k = (0.5, 0.5, 0). The valence bands are as high at the zone-boundary point k = (0, 0, 1), to within 0.01 eV. The conduction bands are as low at Γ, to within 0.01 eV. Here k is in the reciprocal axes of the conventional cell."]}, "run_times": {"relaxation_and_ground_state": ["The learned potential PET-MAD, first guess at the structure, which DFT may not use (54 atoms): 33 s on 4 vCPUs (AMD EPYC).", "r²SCAN+rVV10 single point (54 atoms, 3×3×3 k-mesh, spin-polarised): 15 s on 16 vCPUs (AMD EPYC).", "r²SCAN+rVV10 relaxation, 2 runs (54 atoms): 18 s (72 k-points, 2 steps) and 32 s (3×3×3 k-mesh, 13 steps) on 16 vCPUs (AMD EPYC).", "r²SCAN+rVV10 single point with band energies, 2 runs (54 atoms, 3×3×3 k-mesh): 13 s (bands at 11 k-points) and 17 s (bands at 27 k-points) on 16 vCPUs.", "Together these used 28 vCPU-minutes."]}}